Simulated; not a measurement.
{"formula": "Sr2InRhO5", "space_group": "Cmc2_1", "property": "orbital make-up of the electronic states", "method": {"name": "r²SCAN, with Löwdin's projections of the states", "program": "our DFT code", "known_error": "In our tests on 61 crystals, our DFT code and VASP agreed within 0.05 eV on a centre and 1 point on a share nine times in ten, but another choice of orbitals often changes a share by 10 to 60% of itself, and typically moves a centre by 0.1 eV, or by 0.3 for an early metal's d and 0.7 for a metal's p."}, "notes": ["Our DFT code projects the states on free atoms' orbitals, made orthogonal by Löwdin's method, and our own script averages over energy, so counts and shares are approximate.", "A shell's centre is the mean energy of the middle 80% of its filled states, over all its element's atoms, and its marks are the means around their 10% and 90% points. Its count includes its share of the bonds, so a formally empty shell has one too.", "What a shell has below the lowest energy that is counted, as in the 2s bands of N, O and F, is left out, so its count can be short.", "Energies are from the valence-band top, and states are counted down to −12 eV, or −17 for In 5s. A shell may have gaps between its marks, so its centre is a mean and needn't be a level. Weight in a distant band can pull a mark far out, and the centre too.", "The shares of the highest filled and the lowest empty state are means over any states that are degenerate with them. Those within 0.3 eV can differ, since a flatter band nearby can outweigh that state.", "The rest of the states lies in shells that aren't named, such as most elements' outer s, or in no orbital, as between the atoms. Most metals' empty p shells aren't projected on, so their neighbours' counts and shares take in part of that weight.", "The empty d shell of Sr is projected on for the shares, and not for the counts.", "The d shell of Sr is wide enough to take in part of the neighbours' states, so its weight in the filled states can be too high.", "These states are calculated without spin–orbit coupling, which would split In 5p.", "The remaining notes are on the crystal's structure and ground state.", "The gap of an oxide of Zn, Cd, In or tetravalent Sn in r²SCAN is often half the real one."], "structure": {"cell": {"a": 3.384, "b": 13.609, "c": 10.876}, "sites": [["Sr", "4a", 0, 0.0995, 0], ["Sr", "4a", 0, 0.1437, 0.3722], ["In", "4a", 0, 0.4598, 0.2123], ["Rh", "4a", 0, 0.2239, 0.6383], ["O", "4a", 0, 0.0739, 0.6096], ["O", "4a", 0, 0.2732, 0.0191], ["O", "4a", 0, 0.2999, 0.253], ["O", "4a", 0, 0.3795, 0.6714], ["O", "4a", 0, 0.5009, 0.3915]], "relaxed_in": "r²SCAN", "starting_structure": "a calculated one from the Alexandria database"}, "values": {"filled_shells": {"In 5s": {"electrons_per_atom": 0.6, "centre_eV": -5.95, "lower_mark_eV": -6.9, "upper_mark_eV": -2.9}, "In 5p": {"electrons_per_atom": 0.7, "centre_eV": -4.29, "lower_mark_eV": -5.6, "upper_mark_eV": -2.4}, "Rh 4d": {"electrons_per_atom": 7.4, "centre_eV": -2.17, "lower_mark_eV": -5.2, "upper_mark_eV": -0.2}, "O 2p": {"electrons_per_atom": 5.1, "centre_eV": -3.15, "lower_mark_eV": -5.3, "upper_mark_eV": -1.4}}, "shares_within_0.3_eV_of_the_valence_band_top_percent": {"Rh 4d": 58, "O 2p": 37, "Sr 4d": 2, "In 5s": 1, "the rest": 2}, "shares_within_0.3_eV_of_the_conduction_band_bottom_percent": {"Rh 4d": 55, "O 2p": 25, "Sr 4d": 5, "In 5s": 2, "In 5p": 1, "the rest": 11}, "shares_of_the_highest_filled_state_percent": {"Rh 4d": 56, "O 2p": 39, "Sr 4d": 2, "In 5s": 1, "In 5p": 1, "the rest": 2}, "shares_of_the_lowest_empty_state_percent": {"Rh 4d": 33, "In 5s": 18, "O 2p": 17, "In 5p": 3, "Sr 4d": 3, "the rest": 26}}, "ground_state": {"method": "r²SCAN", "program": "our DFT code", "energy_above_hull_meV_per_atom": 114, "magnetic_order": "none"}, "run_times": {"this_property": ["Our DFT code, r²SCAN single point with density of states, 2 runs (18 atoms, 192 k-points, 1,445-point k-mesh for the density of states): 73 to 78 s each on 16 vCPUs (AMD EPYC).", "Of these, the runs added for the analysis of the shells (methods run: r²SCAN) used 21 vCPU-minutes.", "Of these, the runs added for the analysis of the band edges (methods run: r²SCAN) used 19 vCPU-minutes.", "A calculation may also rest on runs that weren't added for it."]}}